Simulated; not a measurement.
{"formula": "C7H5FeNO5", "space_group": "P2_1/c", "property": "Bader charges", "method": {"name": "r²SCAN+rVV10, with Bader's analysis of the density", "program": "our DFT code", "known_error": "In our tests on over 100 crystals, our DFT code's and VASP's mean charges of an element differed by 0.01 e in the median, and by about 0.3 e at most, in perchlorates, where our DFT code's match a calculation with all the electrons."}, "notes": ["Sites are numbered by element in the order of the structure's list, and are given only where an element's atoms differ by 0.05 e or more.", "A Bader charge is not an oxidation state: in a salt it's usually smaller, and in an alloy it also counts how the atoms share the space.", "Our own script averages the atoms' charges, and gives any maximum of the density on a bond between two like atoms of a non-metal or metalloid to those atoms.", "The remaining notes are on the crystal's structure and ground state.", "Without a U, the gap in r²SCAN+rVV10 of a compound with moments on an open d shell can be several times too narrow.", "r²SCAN+rVV10 can choose the wrong magnetic order, or give one to a crystal that really has none."], "caution": "The crystal's structure or ground state is in some doubt; see the notes after the results.", "structure": {"cell": {"a": 8.42, "b": 10.546, "c": 8.175, "beta": 94.33}, "sites": [["N", "4e", 0.1429, 0.0659, 0.2974], ["H", "4e", 0.0119, 0.738, 0.9075], ["H", "4e", 0.0195, 0.5356, 0.6141], ["H", "4e", 0.2655, 0.6868, 0.0806], ["H", "4e", 0.4494, 0.6399, 0.8538], ["H", "4e", 0.4831, 0.663, 0.6742], ["Fe", "4e", 0.3662, 0.0778, 0.1996], ["C", "4e", 0.0116, 0.6816, 0.018], ["C", "4e", 0.0082, 0.0289, 0.2154], ["C", "4e", 0.1333, 0.1409, 0.4301], ["C", "4e", 0.1408, 0.5732, 0.2484], ["C", "4e", 0.1507, 0.6515, 0.1112], ["C", "4e", 0.2818, 0.5445, 0.3631], ["C", "4e", 0.2891, 0.1782, 0.5129], ["O", "4e", 0.2642, 0.0374, 0.9729], ["O", "4e", 0.2918, 0.2339, 0.6488], ["O", "4e", 0.4073, 0.6074, 0.3477], ["O", "4e", 0.4127, 0.6169, 0.7416], ["O", "4e", 0.4133, 0.1486, 0.4408]], "relaxed_in": "r²SCAN+rVV10", "starting_structure": "a measured one from the Crystallography Open Database"}, "values": {"mean_charges_e": {"N": -1.34, "H": 0.31, "Fe": 1.64, "C": 0.64, "O": -1.26}, "charges_of_unlike_sites_e": {"H1": 0.1, "H2": 0.1, "H3": 0.11, "H4": 0.63, "H5": 0.62, "C1": -0.01, "C2": 0.56, "C3": 0.51, "C4": -0.02, "C5": -0.02, "C6": 1.72, "C7": 1.7, "O1": -1.27, "O2": -1.28, "O3": -1.28, "O4": -1.22, "O5": -1.26}, "mean_basin_volumes_Å3": {"N": 12.5, "H": 4.4, "Fe": 9.0, "C": 8.6, "O": 15.5}}, "ground_state": {"method": "r²SCAN+rVV10", "program": "our DFT code", "energy_above_hull_meV_per_atom": 179, "magnetic_order": "ferromagnetic"}, "notes_on_the_results": {"notes": ["The remaining notes are on the crystal's structure and ground state.", "Its volume ends 10% smaller than in the measured structure from which it began."]}, "run_times": {"this_property": ["Our DFT code, r²SCAN+rVV10 single point with Bader charges (76 atoms, 72 k-points, spin-polarised): 3.1 min on 16 vCPUs (AMD EPYC)."]}}